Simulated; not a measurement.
{"formula": "Sc6AsP2Se3", "space_group": "C2/m", "property": "relaxed structure and formation energy", "method": {"name": "r²SCAN", "program": "dft", "known_error": "On compounds other than oxides and halides in our tests, it missed measured formation enthalpies by 0.06 eV per atom and volumes by 1.6% on average. Its competing phases and elements may have used any of our builds. Put on one zero, their energies agreed within 0.13 meV per atom in nine of ten, but about one magnetic run in fifty ended in another state."}, "notes": ["A learned potential took the relaxation's first steps, and DFT finished it. No distortion of lower symmetry was looked for, except any that an order of spins or orbitals brings, so the crystal may be unstable against one.", "The hull is built from a list of measured and predicted phases of these elements, in the same method. Most of those were relaxed by a learned potential and then loosely by DFT, which in a few left the potential's cell as it was.", "In our tests the cohesive energies of 22 transition metals missed by 0.4 eV per atom on average, and a compound carries its elements' errors in proportion.", "The states at the Fermi level are averaged over about 0.1 eV.", "A label such as Sc1 counts that element's sites, in the structure's order.", "The formation energy is relative to hcp Sc (ferromagnetic in r²SCAN, unlike the real metal; the moments lower that metal by about 40 meV per Sc atom), black As (not its usual form), black P (measured enthalpies usually start from red P or else from white P, which lies higher) and trigonal Se.", "Our list of phases has no other structure of this formula, so none was compared."], "structure": {"cell": {"a": 16.77, "b": 3.812, "c": 7.707, "beta": 104.07}, "sites": [["Sc", "4i", 0.1656, 0, 0.1028], ["Sc", "4i", 0.173, 0, 0.5706], ["Sc", "4i", 0.4931, 0, 0.7539], ["As", "2a", 0, 0, 0], ["P", "4i", 0.3331, 0, 0.6653], ["Se", "2c", 0, 0, 0.5], ["Se", "4i", 0.3345, 0, 0.166]], "relaxed_in": "r²SCAN", "before_relaxation": {"source": "a calculated one from the Alexandria database", "space_group": "C2/m", "cell": {"a": 16.811, "b": 3.818, "c": 7.714, "beta": 104.13}, "sites": [["Sc", "4i", 0.1659, 0, 0.1025], ["Sc", "4i", 0.1732, 0, 0.5707], ["Sc", "4i", 0.4927, 0, 0.753], ["As", "2a", 0, 0, 0], ["P", "4i", 0.333, 0, 0.6654], ["Se", "2c", 0, 0, 0.5], ["Se", "4i", 0.3348, 0, 0.1664]]}}, "values": {"formation_energy_eV_per_atom": -1.819, "energy_above_hull_meV_per_atom": 10, "cohesive_energy_eV_per_atom": 5.27, "band_gap_eV": 0.0, "states_at_fermi_level_per_eV_per_atom": 0.38, "unenhanced_sommerfeld_coefficient_mJ_per_K2_per_mol_of_atoms": 0.91, "density_g_per_cm3": 4.47, "volume_Å3_per_atom": 19.91, "magnetic_order": "none", "dimensions_of_bonding": 3, "is_polar": false, "nearest_neighbours_Å": {"Sc–P": 2.6, "Sc–As": 2.67, "Sc–Se": 2.75}, "neighbours": {"Sc1": "2 P at 2.61 Å, 1 As at 2.70 Å, 3 Se (1 at 2.75 and 2 at 2.81 Å) and 7 Sc at 3.58 to 3.81 Å [ScP₂AsSe₃ octahedron, angles 85 to 94°]", "Sc2": "3 P (1 at 2.61 and 2 at 2.62 Å), 3 Se (2 at 2.81 and 1 at 2.82 Å) and 3 Sc at 3.58 Å [ScP₃Se₃ octahedron, angles 85 to 93°]", "Sc3": "1 P at 2.60 Å, 2 As at 2.67 Å, 3 Se (2 at 2.75 and 1 at 2.81 Å) and 7 Sc at 3.66 to 3.81 Å [ScPAs₂Se₃ octahedron, angles 86 to 93°]", "As": "6 Sc (4 at 2.67 and 2 at 2.70 Å)", "P": "6 Sc (1 at 2.60, 3 at 2.61 and 2 at 2.62 Å)", "Se1": "6 Sc (4 at 2.75 and 2 at 2.82 Å)", "Se2": "6 Sc (1 at 2.75 and 5 at 2.81 Å)"}, "lowest_mixture_of_other_formulas": [{"formula": "Sc2PSe", "space_group": "P6_3/mmc", "share_of_atoms": 0.667, "formation_energy_eV_per_atom": -1.861, "structure_is_by_analogy": true}, {"formula": "Sc2AsSe", "space_group": "P6_3/mmc", "share_of_atoms": 0.333, "formation_energy_eV_per_atom": -1.767, "structure_is_from": "Alexandria"}], "energy_above_that_mixture_meV_per_atom": 10}, "notes_on_the_results": {"notes": ["Through its 1 As, 2 P and 3 Se, Sc1 shares edges with 12 Sc, and corners with 6 Sc (Sc–P/As/Se–Sc 177 to 180°). Through its 3 P and 3 Se, Sc2 shares edges with 12 Sc, and corners with 6 Sc (Sc–P/Se–Sc 177 to 180°). Through its 2 As, 1 P and 3 Se, Sc3 shares edges with 12 Sc, and corners with 6 Sc (Sc–P/As/Se–Sc 178 to 180°).", "No lower state came from starting with parallel spins."]}, "run_times": {"relaxation_and_ground_state": ["The learned potential PET-MAD, first guess at the structure, which DFT may not use (12 atoms): 13 s on 4 vCPUs (Intel Xeon).", "r²SCAN single point, 2 runs (12 atoms): 14 s (135 k-points, light settings) and 16 s (36 k-points, spin-polarised) on 4 vCPUs (AMD EPYC).", "r²SCAN single point, 3 runs (12 atoms): from 8 s (135 k-points, spin-polarised, light settings) to 15 s (450 k-points) on 16 vCPUs (AMD EPYC), summing to 33 s.", "r²SCAN relaxation (12 atoms, 160 k-points, 5 steps): 15 s on 16 vCPUs (AMD EPYC).", "r²SCAN single point with band energies (12 atoms, 200 k-points, bands at 282 k-points): 15 s on 16 vCPUs (AMD EPYC).", "Together these used 20 vCPU-minutes."]}}